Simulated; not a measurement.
{"formula": "BaSrFe4O8", "space_group": "P-31m", "property": "Bader charges", "method": {"name": "r²SCAN+U (U = 2.5 eV on Fe), with Bader's analysis of the density", "program": "our DFT code", "known_error": "In our tests on over 100 crystals, our DFT code's and VASP's mean charges of an element differed by 0.01 e in the median, and by about 0.3 e at most, in perchlorates, where our DFT code's match a calculation with all the electrons."}, "notes": ["A Bader charge is not an oxidation state: in a salt it's usually smaller, and in an alloy it also counts how the atoms share the space.", "Our own script averages the atoms' charges, and gives any maximum of the density on a bond between two like atoms of a non-metal or metalloid to those atoms.", "The remaining notes are on the crystal's structure and ground state.", "In our tests on oxides, the gap in r²SCAN with a U missed measured ones by 0.5 eV on average, and was about as often too wide as too narrow.", "r²SCAN+U can choose the wrong magnetic order, or give one to a crystal that really has none."], "caution": "The crystal's structure or ground state is in some doubt; see the notes after the results.", "values": {"mean_charges_e": {"Ba": 1.63, "Sr": 1.67, "Fe": 1.77, "O": -1.3}, "mean_basin_volumes_Å3": {"Ba": 24.1, "Sr": 17.4, "Fe": 9.8, "O": 16.0}}, "structure": {"cell": {"a": 5.457, "c": 8.085}, "sites": [["Ba", "1a", 0, 0, 0], ["Sr", "1b", 0, 0, 0.5], ["Fe", "4h", "1/3", "2/3", 0.2283], ["O", "2c", "1/3", "2/3", 0], ["O", "6k", 0.3389, 0, 0.2901]], "relaxed_in": "r²SCAN+U (U = 2.5 eV on Fe)", "starting_structure": "a measured one from the Crystallography Open Database"}, "ground_state": {"method": "r²SCAN+U", "program": "our DFT code", "energy_above_hull_meV_per_atom": 0, "magnetic_order": "antiferromagnetic"}, "notes_on_the_results": {"notes": ["The remaining notes are on the crystal's structure and ground state.", "Learned potentials relaxed some other structures of this formula and put them higher, and DFT didn't calculate them, so one may still be lower."]}, "run_times": {"this_property": ["Our DFT code, r²SCAN+U single point with Bader charges (14 atoms, 245 k-points, spin-polarised): 23 s on 16 vCPUs (Intel Xeon)."]}}